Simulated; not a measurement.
{"formula": "CsLiHgS2", "space_group": "Cmme", "property": "refractive index and optical absorption", "method": {"name": "r²SCAN+rVV10 by independent particles, moved to HSE06's gap, without excitons, local fields, phonons or spin–orbit coupling", "program": "dft", "known_error": "In our tests on 54 crystals with direct gaps over 1.2 eV, it missed the refractive index measured below the gap by 3% on average, while Abbe numbers were about a quarter too high, and absorption near the edge was often only half the measured."}, "notes": ["If p, d or f levels of Hg form a band edge, spin–orbit coupling mixes them, which can shrink the spread between polarisations.", "The onsets share the error of HSE06's gap. In our tests on 150 semiconductors to which it gave 1 to 4 eV, HSE06 missed the measured gap by 0.3 eV on average, and was up to about 1 eV too narrow in ionic ones.", "Coordinates of k are in the reciprocal axes of the conventional cell.", "The remaining notes are on the crystal's structure and ground state.", "The gap in r²SCAN+rVV10 is typically 20 to 30% too narrow, by our tests.", "With spin–orbit coupling a gap in r²SCAN+rVV10 is usually too narrow, so it needn't be nearer the real one than the gap without."], "caution": "Some of these results are doubtful; see the notes after them.", "values": {"refractive_index_at_long_wavelengths": 2.13, "electronic_permittivity": 4.56, "refractive_index_at_589_nm": 2.23, "refractive_index_at_589_nm_by_polarisation": {"along a": 2.13, "along b": 2.22, "along c": 2.34}, "birefringence_at_long_wavelengths": 0.181, "birefringence_at_589_nm": 0.207, "abbe_number": 16, "onset_of_direct_absorption_at_1_per_μm_eV": 3.83, "onset_above_band_gap_eV": 0.34, "onset_of_direct_absorption_at_10_per_μm_eV": 4.06, "direct_absorption_at_589_nm_per_μm": 0, "efficiency_of_an_ideal_solar_cell_0.5_μm_thick_by_direct_absorption_percent": 0.3}, "structure": {"cell": {"a": 6.146, "b": 14.265, "c": 6.137}, "sites": [["Cs", "4g", 0, 0.25, 0.26], ["Li", "4a", 0.25, 0, 0], ["Hg", "4d", 0, 0, 0.5], ["S", "8m", 0, 0.1057, 0.7886]], "relaxed_in": "r²SCAN+rVV10", "starting_structure": "a guess, made by putting other elements into another crystal's structure, and relaxing or resizing it with learned potentials"}, "ground_state": {"method": "r²SCAN+rVV10", "program": "dft", "energy_above_hull_meV_per_atom": 0, "magnetic_order": "none"}, "notes_on_the_results": {"notes": ["Every transition is moved up by 0.63 eV, which makes the least direct gap 3.73 eV, as in HSE06. The band gap in HSE06 is 3.49 eV, and without phonons nothing is absorbed between the two.", "The transition across r²SCAN+rVV10's least direct gap, at the zone-boundary point k = (0, 1, 0), is allowed: its Kane energy 2|p|²/m is 1.36 eV, as a mean over polarisations (4.1 along a, 0.00 along b and 0.00 along c). Another strong transition lies only 0.14 eV higher, and isn't counted.", "Some polarisation reaches 1 per μm at 3.75 eV, and at 3.92 eV all of them do, a spread of 0.17 eV. By axis, it is first reached at 3.75 eV along a, 3.92 eV along b and 3.86 eV along c.", "Up to 11 eV, the mean ε₂, smoothed by 0.1 eV, has a peak of 11 at 6.0 eV.", "Spin–orbit coupling, which is left out, narrows the least direct gap by 0.21 eV, and may move the onsets by as much.", "The remaining notes are on the crystal's structure and ground state.", "Learned potentials relaxed some other structures of this formula and put them higher, and DFT didn't calculate them, so one may still be lower."]}, "run_times": {"this_property": ["HSE06 single point with band energies (10 atoms, 36 k-points, bands at 4 k-points): 16 s on 16 vCPUs (Intel Xeon).", "r²SCAN+rVV10 single point with independent-particle optics (10 atoms, 64 k-points, 32-point k-mesh for the optics, 93 bands, k·p interpolation between the k-points): 46 s on 4 vCPUs (Intel Xeon).", "r²SCAN+rVV10 single point with independent-particle optics (10 atoms, 64 k-points, 1 k-point for the optics, 22 empty bands): 35 s on 4 vCPUs (Intel Xeon).", "Together these used 9.7 vCPU-minutes."]}}